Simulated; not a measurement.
{"formula": "Sc5Si3", "space_group": "P6_3/mcm", "property": "relaxed structure and ground state", "method": {"name": "PBE", "program": "dft", "in_general": "The crystal is relaxed with density functional theory in a plane-wave PAW code, using PBE, a GGA functional, with spin. DFT starts from a learned potential's guess (PET-MAD or PET-OMat) where that lies near the starting structure, and from the starting structure too where the guess goes far. A few collinear magnetic orders are tried wherever a moment survives, and the relaxation keeps the starting symmetry unless such an order lowers it. All this is at 0 K, for perfectly ordered crystals, without zero-point energy, spin–orbit coupling, a Hubbard U or long-range dispersion forces."}, "structure": {"cell": {"a": 7.896, "c": 5.829}, "sites": [["Sc", "4d", "1/3", "2/3", 0], ["Sc", "6g", 0.2421, 0, 0.25], ["Si", "6g", 0.605, 0, 0.25]], "relaxed_in": "PBE", "starting_structure": "a calculated one from the Materials Project", "before_relaxation": {"space_group": "P6_3/mcm", "cell": {"a": 7.895, "c": 5.845}, "sites": [["Sc", "4d", "1/3", "2/3", 0], ["Sc", "6g", 0.2415, 0, 0.25], ["Si", "6g", 0.6053, 0, 0.25]]}}, "values": {"volume_Å3_per_atom": 19.67, "density_g_per_cm3": 3.26, "formation_energy_eV_per_atom": -0.771, "band_gap_eV": 0.0, "magnetic_order": "none"}, "notes_on_the_results": {"notes": ["Relaxed Sc₅Si₃: space group P6_3/mcm, 16 atoms in the primitive cell, 19.67 Å³ per atom, 3.26 g/cm³", "Neighbours: Sc1 has 6 Si at 2.83 Å and 8 Sc (2 at 2.91 and 6 at 3.39 Å). Sc2 has 5 Si (2 at 2.72, 1 at 2.87 and 2 at 3.15 Å) and 10 Sc (2 at 3.31, 4 at 3.39 and 4 at 3.49 Å). Si has 9 Sc at 2.72 to 3.15 Å. The shortest Si–Si distance is 3.35 Å.", "Formation energy: −0.771 eV per atom, from hcp Sc (space group P6_3/mmc) and Si (space group Fd-3m).", "Magnetism: no moments. No lower state came from starting with parallel or opposed spins.", "Band gap (PBE): none, so it is a metal. The density of states at the Fermi level, averaged over about 0.1 eV, is 0.69 per eV per atom."]}, "run_times": {"this_calculation": ["PBE single point, 10 runs (16 atoms): from 7 s (36 k-points, spin-polarised) to 33 s (150 k-points, spin-polarised, light settings) on 4 vCPUs, summing to 2.7 min.", "PBE single point, 3 runs (spin-polarised, light settings): from 14 s (16 atoms, 150 k-points) to 49 s (32 atoms, 108 k-points) on 16 vCPUs, summing to 79 s.", "PBE relaxation (16 atoms, 175 k-points, 4 steps): 15 s on 16 vCPUs (Intel Xeon).", "PBE single point with band energies (16 atoms, 175 k-points, bands at 92 k-points): 10 s on 16 vCPUs (AMD EPYC).", "Together these used 39 vCPU-minutes."]}}